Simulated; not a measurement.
{"formula": "Ta14Ni", "space_group": "P4_2/mnm", "property": "relaxed structure and formation energy", "method": {"name": "r²SCAN", "program": "dft", "known_error": "On alloys and other crystals with few anions or none in our tests, it missed measured formation enthalpies by 0.05 eV per atom and volumes by 1.5% on average. Its competing phases and elements may have used any of our builds. Put on one zero, their energies agreed within 0.13 meV per atom in nine of ten, but about one magnetic run in fifty ended in another state."}, "notes": ["A learned potential took the relaxation's first steps, and DFT finished it. No distortion of lower symmetry was looked for, except any that an order of spins or orbitals brings, so the crystal may be unstable against one.", "The values with spin–orbit coupling rest on a further run, with no atom moved. All the others leave it out.", "The hull is built from a list of measured and predicted phases of these elements, in the same method. Most of those were relaxed by a learned potential and then loosely by DFT, which in a few left the potential's cell as it was.", "In our tests the cohesive energies of 22 transition metals missed by 0.4 eV per atom on average, and a compound carries its elements' errors in proportion.", "The states at the Fermi level are averaged over about 0.1 eV.", "A label such as Ta1 counts that element's sites, in the structure's order.", "The formation energy is relative to bcc Ta and ferromagnetic fcc Ni.", "Our list of phases has no other structure of this formula, so none was compared."], "values": {"formation_energy_eV_per_atom": -0.018, "energy_above_hull_meV_per_atom": 40, "cohesive_energy_eV_per_atom": 7.75, "band_gap_eV": 0.0, "states_at_fermi_level_per_eV_per_atom": 0.83, "unenhanced_sommerfeld_coefficient_mJ_per_K2_per_mol_of_atoms": 1.96, "density_g_per_cm3": 16.07, "volume_Å3_per_atom": 17.86, "magnetic_order": "none", "formation_energy_with_spin_orbit_eV_per_atom": -0.022, "band_gap_with_spin_orbit_eV": 0.0, "states_at_fermi_level_with_spin_orbit_per_eV_per_atom": 0.84, "dimensions_of_bonding": 3, "is_polar": false, "nearest_neighbours_Å": {"Ta–Ta": 2.62, "Ta–Ni": 2.63}, "neighbours": {"Ta1": "13 Ta at 2.78 to 3.33 Å and 2 Ni at 3.01 Å", "Ta2": "1 Ni at 2.63 Å and 11 Ta at 2.70 to 3.08 Å [icosahedron]", "Ta3": "14 Ta at 2.72 to 3.27 Å", "Ta4": "13 Ta at 2.62 to 3.33 Å and 1 Ni at 2.95 Å", "Ni": "12 Ta (4 at 2.63, 4 at 2.95 and 4 at 3.01 Å) [icosahedron]"}, "lowest_mixture_of_other_formulas": [{"formula": "Ta", "space_group": "P-42_1m", "share_of_atoms": 0.8, "formation_energy_eV_per_atom": -0.01, "lies_below_the_elements_reference": true, "structure_is_from": "the Materials Project"}, {"formula": "Ta2Ni", "space_group": "I4/mcm", "share_of_atoms": 0.2, "formation_energy_eV_per_atom": -0.253, "structure_is_from": "the Materials Project"}], "energy_above_that_mixture_meV_per_atom": 40}, "structure": {"cell": {"a": 10.07, "c": 5.283}, "sites": [["Ta", "4f", 0.3986, 0.3986, 0], ["Ta", "8i", 0.0637, 0.7465, 0], ["Ta", "8i", 0.1304, 0.4654, 0], ["Ta", "8j", 0.1846, 0.1846, 0.2521], ["Ni", "2a", 0, 0, 0]], "relaxed_in": "r²SCAN", "before_relaxation": {"source": "a calculated one from the Open Quantum Materials Database", "space_group": "P4_2/mnm", "cell": {"a": 10.113, "c": 5.301}, "sites": [["Ta", "4f", 0.3986, 0.3986, 0], ["Ta", "8i", 0.0638, 0.7462, 0], ["Ta", "8i", 0.1305, 0.4653, 0], ["Ta", "8j", 0.1847, 0.1847, 0.2519], ["Ni", "2a", 0, 0, 0]]}}, "notes_on_the_results": {"notes": ["No lower state came from starting with parallel or opposed spins."]}, "run_times": {"relaxation_and_ground_state": ["The learned potential PET-OMat, first guess at the structure, which DFT may not use (30 atoms): 12 s on 4 vCPUs (AMD EPYC).", "r²SCAN single point, 3 runs (30 atoms): from 45 s (72 k-points, light settings) to 46 s (24 k-points, spin-polarised) on 4 vCPUs (Intel Xeon), summing to 2.3 min.", "r²SCAN single point, 13 runs: from 15 s to 86 s (both of those: 30 atoms, 72 k-points, spin-polarised, light settings) on 16 vCPUs, summing to 8.4 min.", "r²SCAN relaxation (30 atoms, 72 k-points, 5 steps): 30 s on 16 vCPUs (Intel Xeon).", "r²SCAN single point with band energies (30 atoms, 80 k-points, bands at 72 k-points): 63 s on 16 vCPUs (Intel Xeon).", "r²SCAN single point with density of states (30 atoms, 32 k-points, 256-point k-mesh for the density of states): 36 s on 16 vCPUs (Intel Xeon).", "r²SCAN+SOC single point with density of states (30 atoms, 32 k-points, 256-point k-mesh for the density of states): 98 s on 16 vCPUs (Intel Xeon).", "Together these used 3.4 vCPU-hours."]}}